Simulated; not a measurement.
{"formula": "Ba2InNbO6", "space_group": "Fm-3m", "property": "point defect", "of": {"defect": "K on Ba's site"}, "method": {"name": "DD-RSH-CAM supercell at one k-point, with the atoms held where r²SCAN left them after a search in PBEsol, and corrected for its size", "program": "VASP 6.6.1, with our DFT code for the band gap and the permittivities, and pydefect 0.10.1 for the correction", "known_error": "Four deep acceptors' levels were 0.4 to 1.2 eV deeper than measured."}, "notes": ["Charges from +1 to −1 were calculated, in a supercell of 60 atoms whose images lie 10.2 Å apart. There, at one mean-value k-point, away from Γ, VASP relaxed nine defect structures with PBEsol, and then, with r²SCAN, the best at each charge that the defect held. A relaxation stops, often at its first step in the second functional, once it is predicted to gain under 4 meV more in the first or 8 meV in the second, and that gain is counted. One that runs out of steps may have up to 50 meV left. The size correction (after Kumagai and Oba) uses a static permittivity of 29.", "VASP then ran DD-RSH-CAM on three of the defect's structures and on the perfect cell, with the atoms held. Those are the states that were stable in r²SCAN or might become so, and the hybrid hasn't tested any other charge. The valence-band top is the perfect cell's highest level, moved by r²SCAN's step from its k-point to the true top, and the gap of 6.3 eV is DD-RSH-CAM's by our DFT code. DD-RSH-CAM's share of exact exchange falls from 100% at short range to 22% at long range, which is the inverse of the crystal's electronic permittivity, and is half way between at 0.3 Å. Where a band edge is made of d levels whose shell isn't full, DD-RSH-CAM's gap can be far too wide: by 1 to 3 eV in the monoxides from MnO to NiO (Liu et al., 2020, J. Phys.: Condens. Matter 32, 015502). In our tests it is 0.7 eV too wide in TiO₂, whose shell is empty, and in LiCoO₂, whose cobalt has no moment, it is 6.5 eV where HSE06 gives 4.2.", "This K has no valence electron left to give once the defect's charge is −1, so at +1 the further holes are on the host's atoms. Only the nearest neighbours are listed, so longer bonds may be left out.", "The remaining notes are on the crystal's structure and ground state.", "In a wide-gap oxide of Ti, V, Nb, Ta, Mo or W, the gap in r²SCAN is typically 0 to 15% below the measured edge of absorption, by our tests."], "caution": "Some of these results are doubtful; see the notes after them.", "values": {"host_band_gap_eV": 6.28, "stable_charges": [1, 0, -1], "transition_levels": [{"charges": "+1/0", "above_valence_band_eV": 1.17, "below_conduction_band_eV": 5.11}, {"charges": "0/-1", "above_valence_band_eV": 1.38, "below_conduction_band_eV": 4.9}]}, "structure": {"cell": {"a": 8.307}, "sites": [["Ba", "8c", 0.25, 0.25, 0.25], ["In", "4a", 0, 0, 0], ["Nb", "4b", 0.5, 0.5, 0.5], ["O", "24e", 0.2603, 0, 0]], "relaxed_in": "r²SCAN", "starting_structure": "a calculated one from the Materials Project"}, "ground_state": {"method": "r²SCAN", "program": "our DFT code", "energy_above_hull_meV_per_atom": 0, "magnetic_order": "none"}, "notes_on_the_results": {"notes": ["As the Fermi level rises through the gap, the defect's charge goes from +1 to 0, then −1. (+1/0) lies 1.17 eV above the valence-band top and 5.11 eV below the conduction-band bottom. (0/−1) lies 1.38 eV above the valence-band top and 4.90 eV below the conduction-band bottom.", "Counting from the valence-band top, the study from r²SCAN's energies, in HSE06's gap of 5.1 eV, has (+1/0) unsettled at 0.29 eV; (0/−1) at 0.61 eV. That puts (0/−1) 4.51 eV below HSE06's conduction-band bottom. That study's energy at a charge of 0 isn't plain r²SCAN's, whose self-interaction tends to spread a carrier. The trapped hole's energy is taken from its orbital, as calculated in the same structure without that carrier.", "At a charge of −1, it has 12 O at 2.98 to 3.01 Å, 4 In at 3.58 Å and 4 Nb at 3.58 Å, where Ba had 12 O at 2.94 Å, 4 In at 3.60 Å and 4 Nb at 3.60 Å. At a charge of 0, with one unpaired electron and 73% of the atoms' spin on one O, it has 12 O at 2.90 to 3.03 Å and 1 In at 3.53 Å, where Ba had 12 O at 2.94 Å and 1 In at 3.60 Å. At a charge of +1, it has 11 O at 2.63 to 3.13 Å, where Ba had 12 O at 2.94 Å (of which 1 O is now 3.21 Å away), and 2 O atoms have moved 0.7 to 0.8 Å towards the defect's site, and two O have formed a bond of 1.55 Å.", "At a charge of +1, DD-RSH-CAM leaves a force of 1.3 eV/Å, net of any in the perfect cell, on an atom, so that state might gain up to some tenths of an eV by relaxing. With self-interaction taken out, the study in r²SCAN traps a hole 0.61 eV from the valence-band top, at a charge of 0. Methods can differ by half an eV or more on such a carrier, even on one structure.", "The charge 0 is stable by only 0.10 eV, which is within this method's error, so it may not be stable at all. In the study in r²SCAN, the last hole at a charge of +1 is bound hardly more deeply, if at all, than one that traps itself in the perfect crystal, which gains 0.41 eV with its self-interaction avoided. So it may belong or pass to the host, and that charge may not be stable."]}, "run_times": {"this_property": ["Our DFT code, r²SCAN DFPT permittivity and Born charges with their ground state (10 atoms, 4×4×4 k-mesh, further k-points of its own for the field's response): 10 s on 4 vCPUs (Intel Xeon 6975P-C).", "Our DFT code, RPA@r²SCAN dielectric matrix at one q-point with its ground state (10 atoms, 4 k-points, 1,286 empty bands, 150 eV screening cutoff): 12 s on 16 vCPUs (AMD EPYC).", "Our DFT code, DD-RSH-CAM single point (10 atoms, 4×4×4 k-mesh): 17 s on 16 vCPUs (AMD EPYC).", "Our DFT code, r²SCAN single point (10 atoms, 4×4×4 k-mesh): 7 s on 4 vCPUs (AMD EPYC).", "Our DFT code, HSE06 single point (10 atoms, 4×4×4 k-mesh): 28 s on 16 vCPUs (AMD EPYC).", "Our DFT code, r²SCAN single point with band energies (10 atoms, 5×5×5 k-mesh, bands at 4 k-points): 13 s on 4 vCPUs (AMD EPYC).", "Our DFT code, r²SCAN DFPT Γ-point phonons, permittivity and Born charges with their ground state (10 atoms, 4×4×4 k-mesh, further k-points of its own for the field's response): 39 s on 4 vCPUs (AMD EPYC).", "pydefect, finite-size charge corrections, 17 runs: 2 to 3 s each on 4 vCPUs (AMD EPYC), summing to 36 s.", "Its runs, timed or not, include those on the perfect crystal, and the semilocal search for the defect's structures."]}}